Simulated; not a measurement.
{"formula": "NaLi2In6", "space_group": "Immm", "property": "plasma frequency and Fermi velocity", "method": {"name": "r²SCAN", "program": "The DFT code and BoltzTraP2 26.3.1", "known_error": "In our tests on 28 metals, its plasma frequencies missed the measured ones by 13% in the median and were mostly too high, most of all in the magnets Fe and FeSn, at 1.7 and 2.6 times the measured."}, "notes": ["BoltzTraP2 interpolated the bands from 484 irreducible k-points. The sums over the Fermi surface are at 300 K, without spin–orbit coupling. The plasma frequency is Drude's, unscreened. All electrons are taken to have one mean free path λ, which isn't calculated. Correlations that make electrons heavier are left out."], "values": {"plasma_frequency_eV": 4.78, "rms_fermi_velocity_1e5_m_per_s": 9.27, "resistivity_times_mean_free_path_1e-16_ohm_m2": 22.4, "lowest_plasma_frequency_eV": 2.68, "highest_plasma_frequency_eV": 7.19, "resistivity_times_mean_free_path_along_best_axis_1e-16_ohm_m2": 11.5, "resistivity_times_mean_free_path_along_worst_axis_1e-16_ohm_m2": 46.9}, "structure": {"cell": {"a": 3.592, "b": 8.392, "c": 14.338}, "sites": [["Na", "2a", 0, 0, 0], ["Li", "4j", 0.5, 0, 0.3616], ["In", "4h", 0, 0.1702, 0.5], ["In", "8l", 0, 0.3261, 0.321]], "relaxed_in": "r²SCAN", "starting_structure": "a calculated one from the Alexandria database"}, "ground_state": {"method": "r²SCAN", "program": "dft", "energy_above_hull_meV_per_atom": 19, "magnetic_order": "none"}, "notes_on_the_results": {"notes": ["The plasma frequency is 7.19 eV along a, 3.13 along c and 2.68 along b, with a root mean square of 4.78. On their own k-mesh, these sums have 0.24 states per eV and atom at the Fermi level.", "The resistivity times λ is 11.5 × 10⁻¹⁶ Ω m² along a, 39.1 along c and 46.9 along b, with a harmonic mean of 22.4."]}, "run_times": {"this_property": ["r²SCAN single point with band energies, 5 runs (9 atoms, 225 k-points): from 6 s (bands at 320 k-points) to 20 s (bands at 484 k-points) on 16 vCPUs, summing to 55 s.", "BoltzTraP2, band interpolation and Boltzmann transport, 3 runs (9 atoms, 6 bands): from 9 s (76 irreducible k-points) to 9 s (484 irreducible k-points) on 4 vCPUs (AMD EPYC), summing to 27 s.", "Together these used 16 vCPU-minutes."]}}